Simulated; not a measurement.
{"formula": "YScWO6", "space_group": "P-31c", "property": "relaxed structure and formation energy", "method": {"name": "r²SCAN", "program": "dft", "known_error": "On oxides and halides in our tests, it missed measured formation enthalpies by 0.07 eV per atom and volumes by 1% on average. Its competing phases and elements may have used any of our builds. Put on one zero, their energies agreed within 0.13 meV per atom in nine of ten, but about one magnetic run in fifty ended in another state."}, "notes": ["A learned potential took the relaxation's first steps, and DFT finished it. No distortion of lower symmetry was looked for, except any that an order of spins or orbitals brings, so the crystal may be unstable against one.", "The values with spin–orbit coupling rest on a further run, with no atom moved. All the others leave it out.", "The hull is built from a list of measured and predicted phases of these elements, in the same method. Most of those were relaxed by a learned potential and then loosely by DFT, which in a few left the potential's cell as it was.", "In our tests the cohesive energies of 22 transition metals missed by 0.4 eV per atom on average, and a compound carries its elements' errors in proportion.", "The formation energy is relative to hcp Y (ferromagnetic in r²SCAN, unlike the real metal; the moments lower that metal by about 40 meV per Y atom), hcp Sc (ferromagnetic in r²SCAN, unlike the real metal; the moments lower that metal by about 40 meV per Sc atom), bcc W and O₂ molecules.", "Our list of phases has no other structure of this formula, so none was compared.", "In a wide-gap oxide of Ti, V, Nb, Ta, Mo or W, the gap in r²SCAN is typically 0 to 15% below the measured edge of absorption, by our tests.", "With spin–orbit coupling a gap in r²SCAN is usually too narrow, so it needn't be nearer the real one than the gap without."], "values": {"formation_energy_eV_per_atom": -3.232, "energy_above_hull_meV_per_atom": 33, "cohesive_energy_eV_per_atom": 6.92, "band_gap_eV": 3.77, "gap_is_direct": true, "least_direct_gap_eV": 3.77, "density_g_per_cm3": 5.99, "volume_Å3_per_atom": 12.75, "magnetic_order": "none", "formation_energy_with_spin_orbit_eV_per_atom": -3.226, "band_gap_with_spin_orbit_eV": 3.65, "least_direct_gap_with_spin_orbit_eV": 3.65, "dimensions_of_bonding": 3, "is_polar": false, "nearest_neighbours_Å": {"W–O": 1.92, "Sc–O": 2.09, "Y–O": 2.3}, "neighbours": {"Y": "6 O at 2.30 Å [YO₆ octahedron]", "Sc": "6 O at 2.09 Å [ScO₆ octahedron, angles 78 to 96°]", "W": "6 O at 1.92 Å [WO₆ octahedron, angles 86 to 92°]", "O": "1 W at 1.92 Å, 1 Sc at 2.09 Å and 1 Y at 2.30 Å"}, "shortest_distances_of_other_pairs_Å": {"Sc–W": 3.04, "Y–Sc": 3.87, "Y–W": 3.87}, "lowest_mixture_of_other_formulas": [{"formula": "Sc2WO6", "space_group": "P321", "share_of_atoms": 0.5, "formation_energy_eV_per_atom": -3.208, "structure_is_by_analogy": true}, {"formula": "Y2WO6", "space_group": "P2/c", "share_of_atoms": 0.5, "formation_energy_eV_per_atom": -3.321, "structure_is_from": "the Materials Project"}], "energy_above_that_mixture_meV_per_atom": 33}, "structure": {"cell": {"a": 5.259, "c": 9.581}, "sites": [["Y", "2b", 0, 0, 0], ["Sc", "2c", "1/3", "2/3", 0.25], ["W", "2d", "2/3", "1/3", 0.25], ["O", "12i", 0.0248, 0.3685, 0.6385]], "relaxed_in": "r²SCAN", "before_relaxation": {"source": "a calculated one from the Alexandria database", "space_group": "P-31c", "cell": {"a": 5.326, "c": 9.699}, "sites": [["Y", "2b", 0, 0, 0], ["Sc", "2c", "1/3", "2/3", 0.25], ["W", "2d", "2/3", "1/3", 0.25], ["O", "12i", 0.0226, 0.3662, 0.6383]]}}, "notes_on_the_results": {"notes": ["Through its 6 O, Y shares corners with 6 Sc and 6 W. Through its 6 O, Sc shares edges with 3 W, and corners with 6 Y. Through its 6 O, W shares edges with 3 Sc, and corners with 6 Y.", "No moments survive from a start with parallel spins.", "The band gap is direct, at M."]}, "run_times": {"relaxation_and_ground_state": ["The learned potential PET-MAD, first guess at the structure, which DFT may not use (18 atoms): 11 s on 4 vCPUs (Intel Xeon).", "r²SCAN single point, 3 runs (18 atoms): from 9 s (32 k-points) to 16 s (196 k-points) on 4 vCPUs (AMD EPYC), summing to 38 s.", "r²SCAN relaxation (18 atoms, 48 k-points, 4 steps): 10 s on 4 vCPUs (AMD EPYC).", "r²SCAN single point with band energies (18 atoms, 48 k-points, bands at 52 k-points): 7 s on 16 vCPUs (AMD EPYC).", "r²SCAN single point with band energies (18 atoms, 48 k-points, bands at 21 k-points): 8 s on 4 vCPUs (AMD EPYC).", "r²SCAN+SOC single point with band energies, 2 runs (18 atoms, 32 k-points): 10 s (with a search for the band edges over many further k-points) and 12 s (bands at 7 k-points) on 16 vCPUs (AMD EPYC).", "Together these used 12 vCPU-minutes."]}}